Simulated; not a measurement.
{"formula": "C11H9ClN4O4", "space_group": "P-1", "property": "spin–orbit splittings at the band edges", "method": {"name": "r²SCAN with spin–orbit coupling", "program": "dft", "known_error": "In our tests on 11 semiconductors with no atom heavier than tellurium, r²SCAN's split-off energies were typically 5% under the measured ones (in Carrier and Wei, arXiv:cond-mat/0403409), while its gaps are usually too narrow, and its spin splittings have had only one test against measurement (Sakano et al., arXiv:1205.3005)."}, "notes": ["The bands, and so the gap, were made self-consistent with spin–orbit coupling, with no atom moved.", "The crystal has an inversion, which with time reversal keeps every level twofold, so no band's spins are split.", "Coordinates of k are in the reciprocal axes of the conventional cell.", "The remaining notes are on the crystal's structure and ground state.", "In a crystal of molecules, the gap in r²SCAN+rVV10 was typically 35 to 45% narrower than by G₀W₀ in our tests."], "structure": {"cell": {"a": 6.537, "b": 7.133, "c": 13.365, "alpha": 79.19, "beta": 90.83, "gamma": 72.46}, "sites": [["C", "2i", 0.0249, 0.2837, 0.3587], ["C", "2i", 0.0854, 0.7464, 0.4409], ["C", "2i", 0.1299, 0.2107, 0.5363], ["C", "2i", 0.1597, 0.7527, 0.3342], ["C", "2i", 0.1873, 0.2255, 0.4365], ["C", "2i", 0.184, 0.1168, 0.0223], ["C", "2i", 0.1911, 0.6726, 0.6227], ["C", "2i", 0.2267, 0.1256, 0.9217], ["C", "2i", 0.243, 0.6879, 0.5222], ["C", "2i", 0.3175, 0.9417, 0.8922], ["C", "2i", 0.3303, 0.7644, 0.055], ["H", "2i", 0.1089, 0.2466, 0.0553], ["H", "2i", 0.1869, 0.267, 0.8678], ["H", "2i", 0.18, 0.9275, 0.1638], ["H", "2i", 0.3148, 0.626, 0.6847], ["H", "2i", 0.3531, 0.1963, 0.4186], ["H", "2i", 0.3568, 0.5915, 0.1984], ["H", "2i", 0.3473, 0.937, 0.813], ["H", "2i", 0.4101, 0.6525, 0.5052], ["H", "2i", 0.4632, 0.4658, 0.0967], ["O", "2i", 0.0583, 0.6172, 0.815], ["O", "2i", 0.0734, 0.9096, 0.2676], ["O", "2i", 0.2757, 0.2349, 0.2387], ["O", "2i", 0.306, 0.6007, 0.3216], ["N", "2i", 0.0854, 0.3015, 0.2541], ["N", "2i", 0.2326, 0.9384, 0.0873], ["N", "2i", 0.3707, 0.7662, 0.9562], ["N", "2i", 0.3833, 0.5936, 0.1217], ["Cl", "2i", 0.3364, 0.1468, 0.6314]], "relaxed_in": "r²SCAN+rVV10", "starting_structure": "a measured one from the Crystallography Open Database"}, "values": {"r²SCAN_gap_without_the_coupling_eV": 2.44, "r²SCAN_gap_with_the_coupling_eV": 2.44, "valence_top_at": "zone-boundary point k = (0.5, 0, 0)", "conduction_bottom_at": "zone-boundary point k = (0.5, 0, 0)", "valence_spin_splitting_meV": 0, "valence_spin_splitting_coefficient_α_eV_Å": 0, "conduction_spin_splitting_meV": 0, "conduction_spin_splitting_coefficient_α_eV_Å": 0}, "ground_state": {"method": "r²SCAN+rVV10", "program": "dft", "energy_above_hull_meV_per_atom": 339, "magnetic_order": "none"}, "notes_on_the_results": {"notes": ["Without the coupling, neither edge is a threefold level that lies clear of the other bands, so no split-off energy is given.", "The remaining notes are on the crystal's structure and ground state.", "Its volume ends 8% smaller than in the measured structure from which it began. The calculation leaves out thermal and zero-point expansion."]}, "run_times": {"this_property": ["r²SCAN single point, 2 runs (58 atoms): 12 s (80 k-points) and 20 s (18 k-points) on 16 vCPUs.", "r²SCAN single point with band energies, 2 runs (58 atoms, 18 k-points): 11 s (bands at 40 k-points) and 16 s (bands at 87 k-points) on 16 vCPUs (AMD EPYC).", "r²SCAN+SOC single point with band energies (58 atoms, 18 k-points, with a search for the band edges over many further k-points): 20 s on 16 vCPUs (AMD EPYC).", "Together these used 21 vCPU-minutes."]}}